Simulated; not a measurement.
{"formula": "ZrAgSn", "space_group": "Pnma", "property": "orbital make-up of the electronic states", "method": {"name": "r²SCAN, with Löwdin's projections of the states", "program": "our DFT code", "known_error": "In our tests on 61 crystals, our DFT code and VASP agreed within 0.05 eV on a centre and 1 point on a share nine times in ten, but another choice of orbitals often changes a share by 10 to 60% of itself, and typically moves a centre by 0.1 eV, or by 0.3 for an early metal's d and 0.7 for a metal's p."}, "notes": ["Our DFT code projects the states on free atoms' orbitals, made orthogonal by Löwdin's method, and our own script averages over energy, so counts and shares are approximate.", "A shell's centre is the mean energy of the middle 80% of its filled states, over all its element's atoms, and its marks are the means around their 10% and 90% points. Its count includes its share of the bonds, so a formally empty shell has one too.", "Energies are from the Fermi level, and states are counted down to −12 eV, or −17 for Zr 4d, Sn 5s and Sn 5p. A shell may have gaps between its marks, so its centre is a mean and needn't be a level. Weight in a distant band can pull a mark far out, and the centre too.", "Densities of states are of both spins, and are converged to about 5%, except beside narrow peaks and in dips. Those at the Fermi level are averaged over about 0.1 eV, so beside a steep edge they take in its tail.", "The rest of the states lies in shells that aren't named, such as most elements' outer s, or in no orbital, as between the atoms. Most metals' empty p shells aren't projected on, so their neighbours' counts and shares take in part of that weight.", "These states are calculated without spin–orbit coupling, which would split Sn 5p."], "structure": {"cell": {"a": 6.648, "b": 4.605, "c": 8.139}, "sites": [["Zr", "4c", 0.0082, 0.25, 0.2257], ["Ag", "4c", 0.1903, 0.25, 0.5801], ["Sn", "4c", 0.2525, 0.25, 0.9105]], "relaxed_in": "r²SCAN", "starting_structure": "a calculated one from the Open Quantum Materials Database"}, "values": {"filled_shells": {"Zr 4d": {"electrons_per_atom": 3.2, "centre_eV": -2.02, "lower_mark_eV": -6.0, "upper_mark_eV": -0.4}, "Ag 4d": {"electrons_per_atom": 9.7, "centre_eV": -5.79, "lower_mark_eV": -6.4, "upper_mark_eV": -4.6}, "Sn 5s": {"electrons_per_atom": 1.4, "centre_eV": -8.37, "lower_mark_eV": -9.6, "upper_mark_eV": -4.0}, "Sn 5p": {"electrons_per_atom": 3.2, "centre_eV": -3.23, "lower_mark_eV": -6.2, "upper_mark_eV": -1.2}}, "states_at_the_fermi_level_per_eV_per_atom": 0.38, "mean_states_per_eV_per_atom_in_ranges_from_the_fermi_level": {"−1.5 to 0 eV": 0.52, "−0.3 to 0 eV": 0.37, "0 to 0.3 eV": 0.37, "0 to 1.5 eV": 0.7}, "shares_at_the_fermi_level_percent": {"Zr 4d": 78, "Sn 5p": 8, "Ag 4d": 4, "Sn 5s": 1, "the rest": 10}, "states_at_the_fermi_level_per_eV_per_atom_of_its_element": {"Zr 4d": 0.9, "Ag 4d": 0.045, "Sn 5s": 0.009, "Sn 5p": 0.087}}, "ground_state": {"method": "r²SCAN", "program": "our DFT code", "energy_above_hull_meV_per_atom": 90, "magnetic_order": "none"}, "notes_on_the_results": {"notes": ["Within 1.5 eV of the Fermi level the density of states, per eV and atom and averaged over about 0.1 eV, is highest (1.00) at +0.95 eV. Within 1.5 eV of the Fermi level it is lowest (0.35) at −0.60 eV."]}, "run_times": {"this_property": ["Our DFT code, r²SCAN single point with density of states (12 atoms, 240 k-points, 1,120-point k-mesh for the density of states): 26 s on 16 vCPUs (AMD EPYC)."]}}